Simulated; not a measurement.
{"formula": "Rb2NaCo(CN)6", "space_group": "P2_1/c", "property": "band gap", "method": {"name": "HSE06, without phonons or spin–orbit coupling, but for the values that name the coupling", "program": "dft", "known_error": "In our tests on eight compounds of Cr, Fe, Co or Ni without moments, HSE06's gap was always wider than the measured one, by 0.5 to 2.3 eV, about as much as it lay above plain r²SCAN's."}, "notes": ["If this gap lies between the filled and the empty d levels of Co, HSE06 may overstate it, since in pyrite it sets such levels over 1 eV farther apart than GW does (Zhang and Jiang, 2021, Front. Chem. 9, 747972).", "Coordinates of k are in the reciprocal axes of the conventional cell.", "The remaining notes are on the crystal's structure and ground state.", "r²SCAN puts the magnetic metals Cr, Fe and Co too low in energy beside many of their compounds, so this crystal's energy above the hull may be too high."], "values": {"band_gap_eV": 6.87, "gap_type": "direct", "valence_top_at": "zone-boundary point k = (0.5, 0.5, −0.5)", "conduction_bottom_at": "zone-boundary point k = (0.5, 0.5, −0.5)", "least_direct_gap_eV": 6.87, "band_gap_with_spin_orbit_eV": 6.84}, "structure": {"cell": {"a": 7.199, "b": 7.654, "c": 12.594, "beta": 124.1}, "sites": [["Rb", "4e", 0.2237, 0.0731, 0.7484], ["Na", "2a", 0, 0, 0], ["Co", "2d", 0.5, 0, 0.5], ["C", "4e", 0.2563, 0.1349, 0.4676], ["C", "4e", 0.3279, 0.7033, 0.9608], ["C", "4e", 0.4, 0.0192, 0.3277], ["N", "4e", 0.1035, 0.2186, 0.4454], ["N", "4e", 0.2181, 0.6721, 0.4353], ["N", "4e", 0.3366, 0.0343, 0.2205]], "relaxed_in": "r²SCAN", "starting_structure": "a calculated one from the Materials Project"}, "ground_state": {"method": "r²SCAN", "program": "dft", "energy_above_hull_meV_per_atom": 46, "band_gap_eV": 4.85, "magnetic_order": "none"}, "notes_on_the_results": {"notes": ["The gap with spin–orbit coupling is HSE06's, less the 0.03 eV that the coupling takes from the gap in r²SCAN on this structure."]}, "run_times": {"this_property": ["HSE06 single point with band energies (32 atoms, 12 k-points, bands at 6 k-points): 45 s on 16 vCPUs (AMD EPYC).", "r²SCAN+SOC single point with band energies (32 atoms, 24 k-points, with a search for the band edges over many further k-points): 34 s on 16 vCPUs (AMD EPYC).", "Together these used 21 vCPU-minutes.", "Of these, the runs added for a study of the band edges with spin–orbit coupling (methods run: r²SCAN+SOC) used 9.1 vCPU-minutes.", "A calculation may also rest on runs that weren't added for it."]}}